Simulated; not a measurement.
{"conductor": "TiSi2 (C54)", "space_group": "Fddd (70)", "shape": "a free-standing (001) film", "atoms_in_the_bare_cut's_repeat": "Ti3Si6", "cover_on_the_upper_face": "H", "nominal_thickness_nm_at_r²SCAN's_lattice": 0.64, "series": ["The (001) films of TiSi2 (C54), with H on the upper face", "Covers on the 0.64 nm (001) film of TiSi2 (C54)"], "about": "The ballistic conductance counts the channels that are open along the current, with the atoms at rest. It's the most that this perfect periodic structure could pass, with ideal contacts, and isn't a resistivity: a real line conducts far less once it's longer than a mean free path, and roughness can scatter its surface's states most.", "method": "Plane-wave PAW DFT in VASP, in r²SCAN, PBEsol and RPBE, at 450 eV, with the datasets H, Si and Ti_pv, about 13 Å of vacuum and no dipole correction. The structure is r²SCAN's, and in PBEsol and RPBE it's scaled evenly to that method's own bulk volume, without being relaxed again. The self-consistent run, which gives the work function, has a Gaussian smearing of 0.06 eV, and k-points that span 60 Å or more. In its fixed potential we took the bands and their slopes at 1824 k-points in r²SCAN, on a mesh that is 3 times as fine near the Fermi level. Our own script then continued each level linearly across its cell of that mesh, found the chemical potential at 300 K, and averaged the number of open channels over the electrons' energies. The bulk's values are calculated likewise, along the same direction. The nominal thickness is that of a layer that holds the conductor's atoms at the bulk's mean volume for an atom. The adsorption energy is over the bare film and half of a molecule of H2, at 0 K and with no zero-point energy, so a negative one binds. 1 fΩ m² is 10⁻¹⁵ Ω m², and one quantum is 77.5 µS.", "structure_found_by": "It's a flat cut through the crystal. It keeps r²SCAN's bulk lattice along its plane, in the shortest repeat. PBEsol relaxed all its atoms, both as cut and from a shaken start with no symmetry. The shaken one ended 0.009 eV lower, and r²SCAN then relaxed that. Longer repeats and other packings weren't searched, so it needn't be the lowest form, and a real film might reconstruct or break up. One H atom in each repeat was then set on the upper face at 6 places in turn, and the whole film was shaken and relaxed in PBEsol. Those ended up to 0.61 eV apart, and r²SCAN relaxed the lowest, in any symmetry that it nearly had and that cost it no energy. It did the same for the next that was over 0.02 eV higher, and this is the lower of the two. Other coverages, other orders and starts beneath the face weren't tried. The cover has one atom in each repeat of the bare film, or 5.1 per nm². It's perfectly ordered, so it changes the bands but scatters nothing. Its atoms lie 4.8 Å apart, in rows that are 4.1 Å apart and run at 0° to [1-10] and 60° to [100]. r²SCAN's relaxation has 0.1 eV of smearing, and k-points that span 40 Å or more. With those it also tried a start with parallel moments and one with mixed signs. No moment of 0.1 μB stayed that lowers the cell by 3 meV, so the final runs start with no spin.", "tests": "Our sums gave free electrons' exact conductance within 1% in one, two and three dimensions, but they can miscount at a node or a small gap, usually upwards, unless the mesh there is very fine. Several metals' bulk conductances are within about 1% of those that a second code, our DFT code, gave by another method, and CoSi's and CuAl2's within 3%. A finer mesh moved most tested bulks' by at most about 1%. In seven films, of Cu, Ru, Mo, NiAl, MoP, CoSi and NbAs, a cutoff of 600 eV, 5 Å more vacuum, denser k-points or a finer mesh for the bands moved r²SCAN's conductance by at most 1.1%, its excess energy by 0.4% and its work function by 0.03 eV (0.7%). ", "lab_check": "The conductance hasn't been checked against measurements. The work functions missed our check, on 24 clean faces of ten elements, in films of 1.5 nm or more, against Derry, Kern and Worth's recommended values (as arXiv:1902.07811 quotes them). On average r²SCAN's were 0.28 eV (5.9%) off, PBEsol's 0.20 eV (4.2%) and RPBE's 0.41 eV (8.7%), mostly too low, where our mark was 5%. Their changes between faces were 38 to 43% off, against a mark of 35%, though about 89% had the right sign.", "results": {"r²SCAN": {"ballistic_conductance_along": {"[1-10]": {"in_quanta_of_2e2_over_h_per_nm_of_width": 2.9, "per_area_of_the_cross_section_per_fOhm_m2": 0.351, "the_bulk's_per_fOhm_m2": 0.622, "over_the_bulk's": 0.565, "over_the_bare_film's": 0.703, "quanta_with_the_chemical_potential_shifted_by_eV": {"-0.2": 3.62, "-0.1": 3.09, "+0.1": 3.28, "+0.2": 4.3}, "conductivity_over_the_bulk's_if_all_states_had_one_lifetime": 0.311}, "[100]": {"in_quanta_of_2e2_over_h_per_nm_of_width": 3.27, "per_area_of_the_cross_section_per_fOhm_m2": 0.396, "the_bulk's_per_fOhm_m2": 0.669, "over_the_bulk's": 0.591, "over_the_bare_film's": 0.637, "quanta_with_the_chemical_potential_shifted_by_eV": {"-0.2": 3.55, "-0.1": 3.28, "+0.1": 3.77, "+0.2": 5.11}, "conductivity_over_the_bulk's_if_all_states_had_one_lifetime": 0.32}}, "density_of_states_at_the_chemical_potential_per_eV_and_atom_of_the_conductor": 0.496, "the_bulk's_density_of_states": 0.356, "mean_of_the_two_faces'_work_functions_eV": 3.98, "adsorption_energy_eV_per_atom": -0.17}, "PBEsol": {"lengths_scaled_by": 0.9958, "ballistic_conductance_along": {"[1-10]": {"in_quanta_of_2e2_over_h_per_nm_of_width": 2.99, "per_area_of_the_cross_section_per_fOhm_m2": 0.364, "the_bulk's_per_fOhm_m2": 0.624, "over_the_bulk's": 0.583, "over_the_bare_film's": 0.711, "quanta_with_the_chemical_potential_shifted_by_eV": {"-0.2": 3.9, "-0.1": 3.29, "+0.1": 3.44, "+0.2": 4.47}, "conductivity_over_the_bulk's_if_all_states_had_one_lifetime": 0.315}, "[100]": {"in_quanta_of_2e2_over_h_per_nm_of_width": 3.42, "per_area_of_the_cross_section_per_fOhm_m2": 0.416, "the_bulk's_per_fOhm_m2": 0.672, "over_the_bulk's": 0.618, "over_the_bare_film's": 0.652, "quanta_with_the_chemical_potential_shifted_by_eV": {"-0.2": 3.68, "-0.1": 3.41, "+0.1": 3.94, "+0.2": 5.29}, "conductivity_over_the_bulk's_if_all_states_had_one_lifetime": 0.322}}, "density_of_states_at_the_chemical_potential_per_eV_and_atom_of_the_conductor": 0.564, "the_bulk's_density_of_states": 0.38, "mean_of_the_two_faces'_work_functions_eV": 4.03, "adsorption_energy_eV_per_atom": -0.13}, "RPBE": {"lengths_scaled_by": 1.0101, "ballistic_conductance_along": {"[1-10]": {"in_quanta_of_2e2_over_h_per_nm_of_width": 3.02, "per_area_of_the_cross_section_per_fOhm_m2": 0.363, "the_bulk's_per_fOhm_m2": 0.613, "over_the_bulk's": 0.592, "over_the_bare_film's": 0.681, "quanta_with_the_chemical_potential_shifted_by_eV": {"-0.2": 3.82, "-0.1": 3.26, "+0.1": 3.73, "+0.2": 4.53}, "conductivity_over_the_bulk's_if_all_states_had_one_lifetime": 0.328}, "[100]": {"in_quanta_of_2e2_over_h_per_nm_of_width": 3.35, "per_area_of_the_cross_section_per_fOhm_m2": 0.402, "the_bulk's_per_fOhm_m2": 0.661, "over_the_bulk's": 0.608, "over_the_bare_film's": 0.633, "quanta_with_the_chemical_potential_shifted_by_eV": {"-0.2": 3.73, "-0.1": 3.36, "+0.1": 4.34, "+0.2": 5.37}, "conductivity_over_the_bulk's_if_all_states_had_one_lifetime": 0.325}}, "density_of_states_at_the_chemical_potential_per_eV_and_atom_of_the_conductor": 0.55, "the_bulk's_density_of_states": 0.397, "mean_of_the_two_faces'_work_functions_eV": 3.89, "adsorption_energy_eV_per_atom": -0.06}}, "agreement_on_the_conductance_per_area": {"[1-10]": {"range_across_methods_as_percent_of_their_mean": 4, "it_is": "below the bulk's in every method"}, "[100]": {"range_across_methods_as_percent_of_their_mean": 5, "it_is": "below the bulk's in every method"}}, "inside_the_film": {"about": "In r²SCAN. The shares of the conductance along [1-10] weigh each state by its projections on the atoms' spheres, which favour d orbitals.", "layers": 3, "spacings_of_the_top_layers_in_the_bulk_and_here_A": [[2.131, 2.171], [2.131, 2.166]], "the_cover": {"atoms_per_nm2": 5.1, "height_over_the_conductor's_highest_atom_A": 1.42, "bonds_within_1.25_times_its_shortest_A": {"Si": [1.52]}, "percent_of_the_conductance": 0.4}, "percent_of_the_conductance_by_layer_from_the_top": [["TiSi2", 34.7], ["TiSi2", 26.5], ["TiSi2", 38.4]]}, "structure_in_r²SCAN": {"repeat_A": [[4.7607, 0.0, 0.0], [-2.3597, 4.1347, 0.0]], "currents'_directions": {"[1-10]": [1.0, 0.0, 0.0], "[100]": [0.502, 0.865, 0.0]}, "atoms_A": [["Si", 2.474, -2.763, 7.443], ["Si", 7.262, -5.391, 7.418], ["Ti", 4.867, -4.089, 7.354], ["Si", 4.854, -5.467, 9.518], ["Si", 4.827, -2.709, 9.48], ["Ti", 2.461, -4.073, 9.715], ["Si", 5.757, -4.842, 11.661], ["Si", 3.748, -3.275, 11.982], ["Ti", 3.569, -6.156, 11.582], ["H", 0.879, 0.626, 13.398]]}, "run_times": ["r²SCAN relaxation of a bulk crystal, in VASP, 2 runs (6 atoms): 101 to 345 s each on 16 vCPUs (AMD EPYC).", "r²SCAN bands of a bulk crystal, in VASP (6 atoms): 865 s on 32 vCPUs (AMD EPYC).", "PBEsol relaxation of a bulk crystal, in VASP, 2 runs (6 atoms): 52 to 232 s each on 16 vCPUs (AMD EPYC).", "PBEsol bands of a bulk crystal, in VASP (6 atoms): 338 s on 32 vCPUs (Intel Xeon).", "RPBE relaxation of a bulk crystal, in VASP, 2 runs (6 atoms): 48 to 154 s each on 16 vCPUs (AMD EPYC).", "RPBE bands of a bulk crystal, in VASP (6 atoms): 447 s on 32 vCPUs (AMD EPYC).", "PBEsol relaxation of a film, in VASP, 10 runs (9 to 10 atoms): 99 to 1,395 s each on 16 vCPUs (AMD EPYC, Intel Xeon).", "r²SCAN relaxation of a film, in VASP, 3 runs (9 to 10 atoms): 1,141 to 2,177 s each on 16 vCPUs (AMD EPYC, Intel Xeon).", "r²SCAN single point of a film, in VASP, 7 runs (9 to 10 atoms): 561 to 1,443 s each on 16 vCPUs (AMD EPYC, Intel Xeon).", "r²SCAN bands of a film, in VASP, 2 runs (9 to 10 atoms): 10,693 to 12,429 s each on 16 vCPUs (AMD EPYC, Intel Xeon).", "r²SCAN single point of a bulk crystal, in VASP (6 atoms): 268 s on 16 vCPUs (Intel Xeon).", "PBEsol bands of a film, in VASP, 2 runs (9 to 10 atoms): 3,477 to 3,742 s each on 16 vCPUs (Intel Xeon).", "PBEsol single point of a bulk crystal, in VASP (6 atoms): 182 s on 16 vCPUs (AMD EPYC).", "RPBE bands of a film, in VASP, 2 runs (9 to 10 atoms): 3,564 to 3,942 s each on 16 vCPUs (AMD EPYC, Intel Xeon).", "RPBE single point of a bulk crystal, in VASP (6 atoms): 209 s on 16 vCPUs (AMD EPYC).", "PBEsol relaxation of a film, in VASP, which ended unfinished (10 atoms): 1,663 s on 16 vCPUs (AMD EPYC).", "r²SCAN relaxation of a molecule, in VASP, 2 runs (2 atoms): 26 to 31 s each on 16 vCPUs (AMD EPYC).", "r²SCAN single point of a molecule, in VASP (2 atoms): 12 s on 16 vCPUs (AMD EPYC).", "PBEsol single point of a film, in VASP (9 atoms): 601 s on 16 vCPUs (Intel Xeon).", "PBEsol relaxation of a molecule, in VASP, 2 runs (2 atoms): 6 to 11 s each on 16 vCPUs (AMD EPYC, Intel Xeon).", "PBEsol single point of a molecule, in VASP (2 atoms): 7 s on 16 vCPUs (AMD EPYC).", "RPBE single point of a film, in VASP (9 atoms): 332 s on 16 vCPUs (AMD EPYC).", "RPBE relaxation of a molecule, in VASP, 2 runs (2 atoms): 6 to 25 s each on 16 vCPUs (AMD EPYC).", "RPBE single point of a molecule, in VASP (2 atoms): 8 s on 16 vCPUs (AMD EPYC)."]}